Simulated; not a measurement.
{"formula": "Y2Mo3Si4", "space_group": "P2_1/c", "property": "core-level binding energy in X-ray photoemission", "of": {"line": "Mo 3d5/2"}, "method": {"name": "HSE06 without the valence electrons' spin–orbit coupling, with a core electron lifted to the Fermi level on one atom in a supercell of 72 atoms, and the valence electrons relaxed (ΔSCF)", "program": "dft", "known_error": "In our tests without moments, this calculation in HSE06 put 15 measured lines of elements past Ti too low by 0.4 to 2.8 eV, so only differences between one element's crystals should be set against measurements."}, "notes": ["The sites of Mo are numbered as the structure lists them, and a value without a site is the mean over its atoms.", "The energies are the calculation's own, with no measured line to set their scale. In the supercell, the DFT code's search for a lower state of the electrons was off. Satellites, vibrations and surfaces are left out.", "The remaining notes are on the crystal's structure and ground state.", "A real form can lie above another if it is made at high pressure or temperature. DFT can also misrank two forms, as r²SCAN puts rutile above anatase, and hcp Co above bcc."], "caution": "The crystal's structure or ground state is in some doubt; see the notes after the results.", "values": {"binding_energy_from_the_fermi_level_eV": 226.52, "binding_energy_from_the_fermi_level_by_site_eV": {"Mo1": 226.44, "Mo2": 226.55}, "counted_from": "the Fermi level"}, "structure": {"cell": {"a": 6.848, "b": 6.913, "c": 6.737, "beta": 108.86}, "sites": [["Y", "4e", 0.3088, 0.17, 0.4374], ["Mo", "2a", 0, 0, 0], ["Mo", "4e", 0.2497, 0.6624, 0.2513], ["Si", "4e", 0.0056, 0.6313, 0.8727], ["Si", "4e", 0.4094, 0.5454, 0.6307]], "relaxed_in": "r²SCAN", "starting_structure": "a calculated one from the Materials Project"}, "ground_state": {"method": "r²SCAN", "program": "dft", "energy_above_hull_meV_per_atom": 7, "magnetic_order": "none"}, "notes_on_the_results": {"notes": ["The same calculation in plain r²SCAN gives a mean of 228.06 eV. Part of that difference is the core's own, and alike in all of the element's crystals.", "The remaining notes are on the crystal's structure and ground state.", "The crystal lies 7 meV per atom above another structure of this formula, one built by analogy with a form of Lu₂Mo₃Si₄, in space group Pnma."]}, "run_times": {"this_property": ["HSE06 single point (18 atoms, 96 k-points): 54 s on 16 vCPUs (AMD EPYC).", "HSE06 ΔSCF core-level binding energy from a ground state and a spin-polarised core-hole run, 2 runs (72 atoms, 24 k-points): 2.5 to 3.2 h each on 32 vCPUs (Intel Xeon).", "r²SCAN single point (18 atoms, 96 k-points): 19 s on 4 vCPUs (AMD EPYC).", "r²SCAN ΔSCF core-level binding energy from a ground state and a spin-polarised core-hole run, 2 runs (72 atoms, 24 k-points): 3.8 to 8.3 min each on 16 vCPUs (AMD EPYC).", "Together these used 188 vCPU-hours."]}}